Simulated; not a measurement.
{"formula": "EuI2F", "space_group": "P6_3/mmc", "property": "magnetic ground state among collinear orders", "method": {"name": "r²SCAN+rVV10", "program": "dft", "known_error": "On compounds whose moments are Eu's in our tests, it told rightly whether a magnet has a net moment or is an antiferromagnet in 40 of 65, gave a net moment to 25 of the 51 antiferromagnets, and gave moments to all 6 that have no magnetic order. Its competing phases and elements may have used any of our builds. Put on one zero, their energies agreed within 0.13 meV per atom in nine of ten, but about one magnetic run in fifty ended in another state."}, "notes": ["The moments are spins alone, and a site's is that within a sphere whose radius is about 0.4 of its atom's shortest bond.", "The values with spin–orbit coupling rest on a further run, with no atom moved and the spins started along c. All the others leave it out.", "The polarisation is averaged over about 0.1 eV.", "Eu's filled 4f levels lie too high, and can add states of one spin at the Fermi level, so the polarisation may be far too large.", "r²SCAN puts Eu's filled 4f levels too high, which narrows the gap of a compound of divalent Eu or closes it, and its volume can be 5% too small. It also binds trivalent Eu too weakly, by about 0.6 eV for each Eu atom beyond its usual error, in our test against measurement.", "Without a U, r²SCAN+rVV10 can turn an insulating oxide or halide with moments into a metal."], "caution": "Some of these results are doubtful; see the notes after them.", "structure": {"cell": {"a": 4.106, "c": 16.169}, "sites": [["Eu", "2b", 0, 0, 0.25], ["I", "4f", "1/3", "2/3", 0.6068], ["F", "2c", "1/3", "2/3", 0.25]], "relaxed_in": "r²SCAN+rVV10", "starting_structure": "a calculated one, made by putting other elements into a structure from the Materials Project or the Crystallography Open Database and relaxing it with the learned potential PET-OMat"}, "values": {"magnetic_order": "ferromagnetic", "kind_of_order_is_decided_in_this_method": true, "net_moment_μB_per_formula_unit": 6.09, "magnetisation_T": 0.6, "site_moments_μB": {"Eu": 6.28, "I": -0.17}, "spin_polarisation_at_fermi_level_percent": 77, "with_spin_orbit": {"sizes_of_spin_moments_μB": {"Eu": 6.27, "I": 0.09}, "net_spin_moment_μB_per_formula_unit": 6.27}, "without_it_on_the_same_k_points": {"sizes_of_spin_moments_μB": {"Eu": 6.28, "I": 0.16}, "net_spin_moment_μB_per_formula_unit": 6.11}, "list_of_orders_from_another_structure_or_filling": [{"order": "parallel spins", "energy_meV_per_magnetic_atom": 0}, {"order": "spins opposed in none of the Eu–Eu pairs at 4.09 Å, all at 4.11 Å and all at 8.08 Å", "energy_meV_per_magnetic_atom": 5.8}, {"order": "spins opposed in none of the Eu–Eu pairs at 4.09 Å, all at 4.11 Å and none at 8.08 Å", "energy_meV_per_magnetic_atom": 6.1}, {"order": "spins opposed in all of the Eu–Eu pairs at 4.09 Å, half at 4.11 Å and all at 8.08 Å", "energy_meV_per_magnetic_atom": 8.9}]}, "ground_state": {"method": "r²SCAN+rVV10", "program": "dft", "energy_above_hull_meV_per_atom": 55}, "notes_on_the_results": {"notes": ["By their coarse meshes of k-points, the list's energies can be several meV off.", "The runs in the list of orders had another structure, spin state or filling of the orbitals than the ground state, so their energies don't measure the coupling of its spins.", "Its Eu has a moment of about 6 μB, which marks it as trivalent, or nearly so. The real trivalent ion has no moment in its ground state, since its orbital moment, which is left out here, cancels its spin. r²SCAN+rVV10 also puts its one empty majority-spin 4f level at or just above the Fermi level, which closes any real gap or makes it far too narrow.", "This is the lowest state found from 22 collinear starts. The list's distances and energies, per Eu, are from rougher runs with fewer k-points, on one structure close to the final one. With the two compared states relaxed and with the full k-points, the best other state (spins opposed in all of the pairs at 4.09 Å, half at 4.11 Å and all at 8.08 Å) lies 7.4 meV per Eu higher. The list leaves out further states, from +9.0 up.", "Parallel spins gain 35 meV per Eu on leaving the crystal's symmetry, under which the electrons share a degenerate level's orbitals equally. That comes from filling some of those orbitals rather than others, together with the distortion, and mostly from the filling if the atoms hardly move.", "A distortion to a lower symmetry strains the crystal by up to 0.3% and shifts atoms by up to 0.04 Å, which is averaged out in the structure that is given. Before that averaging, Eu has 3 F (2 at 2.36 and 1 at 2.39 Å).", "It isn't a half-metal: the minority spin has a gap of 3.80 eV, but the Fermi level lies 0.13 eV below it.", "r²SCAN+rVV10 can choose the wrong magnetic order in a metal."]}}